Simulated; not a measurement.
{"formula": "BaZnPF", "space_group": "P4/nmm", "property": "point defect", "of": {"defect": "Li on Zn's site"}, "method": {"name": "r²SCAN supercell at one k-point, searched from several starting structures in PBEsol, relaxed in VASP, given its energies by single points in our DFT code, corrected for its size, and set against HSE06's band edges", "program": "VASP 6.6.1 for the supercells' structures, with our DFT code for their energies, our DFT code for the band edges and the permittivity, and pydefect 0.10.1 for the correction", "known_error": "Twenty-four acceptors' levels were 0.26 eV from measured ones on average, and mostly too deep; formation energies were 0.5 eV off for Schottky and Frenkel pairs, nearly all in halides, and a like calculation of neutral oxygen vacancies was 0.8 eV off. All those tests but the oxygen vacancies' had VASP's energies for the supercells, and not our DFT code's. The cells weren't relaxed again in our DFT code, which would usually change the energies only slightly."}, "notes": ["Charges from +1 to −1 were calculated, in a supercell of 64 atoms whose images lie 11.7 Å apart. There, at one mean-value k-point, away from Γ, VASP relaxed eight defect structures with PBEsol, and then, with r²SCAN, the best at each charge that the defect held. A relaxation stops, often at its first step in the second functional, once it is predicted to gain under 4 meV more in the first or 8 meV in the second, and that gain is counted. One that runs out of steps may have up to 50 meV left. The size correction (after Kumagai and Oba) uses a static permittivity of 12.8 to 17.4 by axis.", "Only the nearest neighbours are listed, so longer bonds may be left out."], "values": {"host_band_gap_eV": 1.23, "stable_charges": [0, -1], "transition_levels": [{"charges": "0/-1", "above_valence_band_eV": 0.05, "below_conduction_band_eV": 1.18, "kind": "shallow acceptor"}], "formation_energy_with_fermi_level_at_valence_band_top_eV": {"0": 0.47, "-1": 0.52}, "formation_energy_with_fermi_level_in_mid_gap_eV": -0.1, "growth_for_these_energies": {"favours_the_defect": "most", "chemical_potentials_from_elements_at_0_K_eV": {"Li": -0.93, "Zn": -0.52}, "in_equilibrium_with": ["solid Ba₃P₄ from the Materials Project", "solid LiF from the Materials Project", "solid LiBaF₃ from the Materials Project", "solid Ba₂ZnP₂ (structure by analogy)"]}}, "structure": {"origin_choice": 2, "cell": {"a": 4.141, "c": 9.497}, "sites": [["Ba", "2c", 0.25, 0.25, 0.3312], ["Zn", "2a", 0.75, 0.25, 0], ["P", "2c", 0.25, 0.25, 0.8531], ["F", "2b", 0.75, 0.25, 0.5]], "relaxed_in": "r²SCAN", "starting_structure": "a measured one from the Crystallography Open Database"}, "ground_state": {"method": "r²SCAN", "program": "our DFT code", "energy_above_hull_meV_per_atom": 0, "magnetic_order": "none"}, "notes_on_the_results": {"notes": ["Aligned by the mean electrostatic potential, HSE06's valence-band top lies 0.29 eV below r²SCAN's, and its conduction-band bottom 0.20 eV above r²SCAN's, whose gap is 0.74 eV with the supercell's settings. Unless it is said below, a deep level stays put while those edges move, so its depth changes by that edge's shift.", "The formation energies and levels are from single points in our DFT code with r²SCAN, at the same k-point, on the structures that VASP relaxed: the perfect cell's and the defect's at a charge of −1. The elements' energies are our DFT code's too, as the chemical potentials are. The structures, the spins, the orbitals that decide which states count and the band masses are VASP's. So are r²SCAN's own gap and band edges above.", "The level (0/−1) is shallow: no deeper state of its hole was found by a search that began in PBEsol, and a hydrogen-like model with a calculated band mass of 0.86 free-electron masses binds it by roughly 0.047 eV.", "At a charge of −1, it has 4 P at 2.57 Å and 4 Zn at 2.85 Å, where Zn had 4 P at 2.50 Å and 4 Zn at 2.93 Å.", "F₂ is taken as no richer than at 1000 K and 1 bar, and all else is at 0 K. With the Fermi level less than 0.71 eV below the conduction-band bottom its energy is below zero, so it would form until it had pushed the Fermi level back.", "The remaining notes are on the crystal's structure and ground state.", "At its size, the gap in r²SCAN is typically 20 to 40% too narrow, by our tests, and can be under half the real one."]}, "run_times": {"this_property": ["Our DFT code, r²SCAN single point (8 atoms, 64 k-points): 8 s on 4 vCPUs (AMD EPYC).", "Our DFT code, HSE06 single point (8 atoms, 147 k-points): 25 s on 16 vCPUs (Intel Xeon).", "Our DFT code, r²SCAN single point with band energies (8 atoms, 147 k-points, bands at 4 k-points): 6 s on 4 vCPUs (Intel Xeon).", "Our DFT code, r²SCAN DFPT Γ-point phonons, permittivity and Born charges with their ground state (8 atoms, 256 k-points, further k-points of its own for the field's response): 48 s on 16 vCPUs (AMD EPYC).", "pydefect, finite-size charge corrections, 7 runs: 2 to 3 s each on 4 vCPUs, summing to 17 s.", "Our DFT code, r²SCAN single point, 2 runs (64 atoms, 1 k-point): 56 s and 89 s (charged cell) on 4 vCPUs (Intel Xeon).", "Its runs, timed or not, include those on the perfect crystal, and any on an element, but not those behind its hull of competing phases."]}}